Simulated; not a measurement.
{"formula": "VRuGe", "space_group": "P-3m1", "property": "plasma frequency and Fermi velocity", "method": {"name": "r²SCAN", "program": "The DFT code and BoltzTraP2 26.3.1", "known_error": "In our tests on 28 metals, its plasma frequencies missed the measured ones by 13% in the median and were mostly too high, most of all in the magnets Fe and FeSn, at 1.7 and 2.6 times the measured."}, "notes": ["BoltzTraP2 interpolated the bands from 656 irreducible k-points. The sums over the Fermi surface are at 300 K, without spin–orbit coupling. The plasma frequency is Drude's, unscreened. All electrons are taken to have one mean free path λ, which isn't calculated. Correlations that make electrons heavier are left out.", "These are the figures of the magnetic order that is given, and can change much with that order.", "The remaining notes are on the crystal's structure and ground state.", "r²SCAN can give a metal moments that are too large, or that the real one lacks, and can choose the wrong order.", "r²SCAN's large moments on V made several metals' volumes over 5% too large in our tests."], "values": {"plasma_frequency_eV": 3.63, "rms_fermi_velocity_1e5_m_per_s": 3.26, "resistivity_times_mean_free_path_1e-16_ohm_m2": 13.3, "lowest_plasma_frequency_eV": 3.54, "highest_plasma_frequency_eV": 3.68, "resistivity_times_mean_free_path_along_best_axis_1e-16_ohm_m2": 13.0, "resistivity_times_mean_free_path_along_worst_axis_1e-16_ohm_m2": 14.1, "spin_polarisation_of_current_percent": -14}, "structure": {"cell": {"a": 4.286, "c": 5.147}, "sites": [["V", "1a", 0, 0, 0], ["V", "1b", 0, 0, 0.5], ["Ru", "2d", "1/3", "2/3", 0.1902], ["Ge", "2d", "1/3", "2/3", 0.6943]], "relaxed_in": "r²SCAN", "starting_structure": "a calculated one from the Alexandria database"}, "ground_state": {"method": "r²SCAN", "program": "dft", "energy_above_hull_meV_per_atom": 72, "magnetic_order": "ferrimagnetic"}, "notes_on_the_results": {"notes": ["The plasma frequency is 3.68 eV in the ab plane and 3.54 along c, with a root mean square of 3.63.", "The resistivity times λ is 13.0 × 10⁻¹⁶ Ω m² in the ab plane and 14.1 along c, with a harmonic mean of 13.3.", "The mean plasma frequency is 2.38 eV for the majority spin and 2.75 eV for the minority spin, which add in squares. In these sums the two spins have 0.25 and 0.40 states per eV and atom, with root-mean-square velocities of 3.45 and 3.13 × 10⁵ m/s. With one relaxation time, the current's spin polarisation is 14%, in favour of the minority spin.", "The remaining notes are on the crystal's structure and ground state.", "The crystal's relaxation began in space group C2/m with 6 atoms in the primitive cell, and ended within 0.03 Å of the higher symmetry of space group P-3m1."]}, "run_times": {"this_property": ["r²SCAN single point with band energies, 3 runs (6 atoms, 1,152 k-points, spin-polarised): from 26 s (bands at 243 k-points) to 33 s (bands at 320 k-points) on 16 vCPUs (Intel Xeon), summing to 85 s.", "BoltzTraP2, band interpolation and Boltzmann transport, 2 runs (6 atoms): 6 s (10 bands, 243 irreducible k-points) and 7 s (11 bands, 656 irreducible k-points) on 4 vCPUs (Intel Xeon).", "Together these used 24 vCPU-minutes."]}}